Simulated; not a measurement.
{"step": "CH2CHCHCCH2* → CH2CCHCCH2* + H*", "face": "η₂-CuAl(001)", "about": "Part of a network of reactions for the thermal atomic layer deposition of CuAl on itself. The slab was cut from the crystal at rev-vdW-DF2's lattice (a = 12.064, b = 4.085, c = 6.914 Å), and is 11.3 Å thick, with its lowest 70% of atoms held and Al and Cu outermost. That cell is monoclinic, with β = 124.9°. In rev-vdW-DF2 it had the lowest surface energy of 43 endings of 6 low-index faces that aren't polar, each in its smallest cell, at chemical potentials midway between those of the film's equilibria with its two neighbouring solids. In rev-vdW-DF2's tests of this slab with Cl, CO and an adatom, a finer k-mesh than the energies' moved an energy of adsorption by up to 0.02 eV (1.6%), a wider cell (where the site was the same) by 0.01 eV (1.1%), and more held layers by 0.05 eV (3.6%), where the percentages are of those energies' mean size. The film is taken to be this form of the crystal, though it may grow in another, or be amorphous.", "method": "Plane-wave PAW DFT in our DFT code. rev-vdW-DF2 made the structures and vibrations, from starts that learned potentials proposed, and r²SCAN+rVV10, optB88-vdW and RPBE are single points on those structures. optB88-vdW is close kin to rev-vdW-DF2, so their agreement shows little, and RPBE has no dispersion, so it binds large fragments too weakly. A star marks what is adsorbed. Each fragment is alone in its cell on a clean face, where a film that grows is crowded and rough. Energies are electronic, with no zero-point energy unless they say so. The slab is Al60Cu55, with its lowest 80 atoms held, in a cell of 1.23 nm² by 27.5 Å, with a dipole correction. Its k-mesh is 2×2 shifted for structures and 3×3 shifted for energies, which are extrapolated from a Gaussian smearing of 0.2 eV. Each energy had a search for lower electronic states. rev-vdW-DF2's also tested for a magnet, and the other methods have spin only where it found one. Wavenumbers are with the slab held still, so by the reduced mass the stretch of a bond to one of its atoms is too low, by up to about half where that atom is much the lighter. Reactants and products are each at their lowest found, and apart, from runs that aren't among those timed here. Free molecules and solids were relaxed in rev-vdW-DF2 too, in cells and meshes of their own, and each method has one cutoff for them and the slab. Atoms count as bonded within 1.22 times the sum of their covalent radii plus 0.1 Å, and hollows of different stacking aren't told apart.", "search": "The learned potential PET-MAD began 18 scans and 40 guesses with the bonds half made, and refined the lowest, which it also tried at 24 other places. Another learned potential climbed from 32 copies of the lowest tops. DFT tried 1 of the lowest paths, and a lower one may exist. Moves between sites and conformers are taken to be faster than the step. One calculator jumped between all these structures, which is the likely cause of any warning on its trajectory's energy.", "known_errors": ["Against 15 barriers of small molecules on Ru, Rh, Ir and NiAl, derived from measurements (three are those of functionals that match molecular beams, one of them RPBE), the mean absolute error was 0.41 eV (46% of the mean size) in rev-vdW-DF2, 0.50 (55%) in r²SCAN+rVV10, 0.35 (39%) in optB88-vdW and 0.16 (18%) in RPBE. On average rev-vdW-DF2 put the 7 from the gas 0.56 eV (77%) too low, the 5 splittings on the surface 0.29 eV (31%) too low and the 3 recombinations 0.28 eV (22%) too high. In rev-vdW-DF2, 29 differences between them of over 0.2 eV (0.87 on average) were 58% off, and 86% had the right sign. So rev-vdW-DF2 missed our pass mark (0.2 eV and 25%, with differences under 50% off and 85% right in sign). RPBE met it. Trends between faces are barely tested. No measured case had a halogen, a precursor or a large ligand, or was on Mo or a silicide.", "A random 162 steps were searched again on PET-MAD alone, about three times as hard and from another seed. In rev-vdW-DF2 its top was over 0.1 eV lower (about 14% of a typical barrier) in 24, and that much higher in 11. Only 10 of the lower ones were converged saddles that lead to the products, and those were at most 0.5 eV lower.", "As a test of the program alone, VASP made r²SCAN+rVV10 single points on the same structures for 1099 steps of smaller fragments without spin. Its barriers differed from our DFT code's by a mean 0.004 eV (0.6% of their mean size), and by at most 0.03."], "outcome": "The top is a saddle that was converged on DFT's forces, with a negative curvature along its mode. DFT relaxations from its two sides gave the structures before and after it. Those could stop at 0.05 eV/Å, so either may be a shelf and no true minimum.", "top_above_the_reactants_eV": {"rev-vdW-DF2": 1.42, "r²SCAN+rVV10": 1.51, "optB88-vdW": 1.45, "RPBE": 1.55, "range": "0.13 eV, 9% of their mean size (0.09 eV without RPBE)"}, "top_above_the_free_molecule_eV": {"rev-vdW-DF2": -1.12, "r²SCAN+rVV10": -1.11, "optB88-vdW": -1.21, "RPBE": 0.16, "range": "1.37 eV, 152% of their mean size (0.10 eV without RPBE)", "signs": "differ, but only by RPBE's"}, "reaction_energy_eV": {"rev-vdW-DF2": 0.68, "r²SCAN+rVV10": 0.84, "optB88-vdW": 0.58, "RPBE": 0.71, "range": "0.26 eV, 37% of their mean size (0.26 eV without RPBE)", "signs": "agree"}, "rates": {"about": "By transition-state theory, at kT/h over the highest in free energy of the top and the two sides, with no tunnelling, diffusion or count of equivalent paths. Where two fragments meet, a constant is per site, and is to be multiplied by both coverages. The adsorbate's atoms vibrate harmonically on a rigid slab, with imaginary modes and those under 50 cm⁻¹ raised to that, which understates the entropy of what is loosely bound.", "°C": [200, 300, 400], "forward": {"rev-vdW-DF2_zero_point_change_to_the_top_eV": -0.22, "rev-vdW-DF2_prefactor_over_the_top_at_300_°C_per_s": "4.5e+12", "log10_rate_constant_per_s": {"rev-vdW-DF2": [-0.3, 2.1, 3.7], "r²SCAN+rVV10": [-1.1, 1.4, 3.1], "optB88-vdW": [-0.5, 1.8, 3.5], "RPBE": [-1.6, 1.0, 2.8], "range": [1.3, 1.1, 0.9], "range_without_RPBE": [0.8, 0.7, 0.6]}}, "backward": {"rev-vdW-DF2_zero_point_change_to_the_top_eV": -0.05, "rev-vdW-DF2_prefactor_over_the_top_at_300_°C_per_s": "5.1e+12", "log10_rate_constant_per_s": {"rev-vdW-DF2": [5.3, 6.6, 7.5], "r²SCAN+rVV10": [6.1, 7.3, 8.1], "optB88-vdW": [3.9, 5.5, 6.6], "RPBE": [4.3, 5.8, 6.8], "range": [2.2, 1.8, 1.5], "range_without_RPBE": [2.2, 1.8, 1.5]}}, "from_the_gas": {"about": "Of an ideal gas that is trapped at every collision, and then either leaves or takes this step, on 15 sites a nm².", "collisions_per_site_and_s_at_10_Pa": [9900.0, 9000.0, 8300.0], "log10_chance_per_collision": {"rev-vdW-DF2": [0.0, 0.0, 0.0], "r²SCAN+rVV10": [0.0, 0.0, 0.0], "optB88-vdW": [0.0, 0.0, 0.0], "RPBE": [-6.5, -6.4, -6.3], "range": [6.5, 6.4, 6.3], "range_without_RPBE": [0.0, 0.0, 0.0]}}}, "in_rev-vdW-DF2": {"apart": {"CH2CHCHCCH2*": "C to 1 Al (×4)", "CH2CCHCCH2*": "C to 1 Al (×4)", "H*": "H to 1 Al"}, "along_the_path": {"before": {"eV_against_the_top_on_the_structures_mesh": -0.61, "parting_C7–H8_Å": 1.12, "bonded": "C to 1 Al (×4)"}, "top": {"eV_against_the_top_on_the_structures_mesh": 0.0, "parting_C7–H8_Å": 1.65, "bonded": "C to 1 Al (×4); H to 1 Cu"}, "after": {"eV_against_the_top_on_the_structures_mesh": -0.21, "parting_C7–H8_Å": 2.23, "bonded": "C to 1 Al (×4); H to 1 Al and 2 Cu"}}, "at_the_top": {"bonds_to_the_slab_Å": {"C1–Al(s)": [2.11], "C4–Al(s)": [2.0], "C7–Al(s)": [2.02], "H8–Cu(s)": [1.76], "C9–Al(s)": [2.09]}, "own_bonds_Å": {"C1–C4": 1.46, "C4–C5": 1.39, "C5–C7": 1.44, "C7–C9": 1.47}, "bader_charge_e": -2.68, "bader_charges_e": {"C1": -0.54, "C4": -0.64, "C5": -0.08, "C7": -0.64, "C9": -0.56}, "work_function_eV": {"clean": 4.09, "with_it": 4.17}, "d_band_centre_of_the_bonded_atoms_when_clean_eV": -3.91, "largest_move_of_a_slab_atom_Å": 0.6, "wavenumbers_cm-1": "988i 141 198 216 250 267 326 370 407 456 511 531 621 660 705 850 907 917 928 974 1028 1069 1112 1169 1242 1350 1386 1401 2916 2916 2934 2980 2981", "structure_Å": "C1 0.00 0.00 2.12; H2 -0.31 -0.56 3.02; H3 -0.37 1.04 2.15; C4 1.38 -0.17 1.70; C5 2.32 -1.00 2.30; H6 2.26 -1.20 3.38; C7 3.36 -1.71 1.59; H8 3.62 -0.60 0.41; C9 4.72 -1.99 2.06; H10 5.03 -1.43 2.96; H11 4.97 -3.06 2.15; Al(s) -0.95 -0.71 0.38; Al(s) 2.05 0.79 0.08; Al(s) 2.45 -2.81 0.15; Cu(s) 3.60 -0.84 -1.34; Al(s) 5.75 -1.42 0.33"}}, "notes": ["No barrier was sought between the gas and its adsorbed state."], "run_times": ["a search for a fragment's poses with the learned potential PET-MAD (126 atoms): 1,108 s on 16 vCPUs (AMD EPYC).", "a search for a step's saddles with the learned potential PET-MAD (126 atoms): 728 s on 16 vCPUs (AMD EPYC).", "rev-vdW-DF2 search for a saddle and its ends in our DFT code, with the learned potential PET-MAD choosing the steps (126 atoms): 520 s on 16 vCPUs (AMD EPYC).", "rev-vdW-DF2 relaxation of a slab in our DFT code (115 atoms): 109 s on 16 vCPUs (Intel Xeon).", "rev-vdW-DF2 single point on a slab in our DFT code, with a search for lower electronic states, 3 runs (115 to 126 atoms): 61 to 722 s each on 16 vCPUs (Intel Xeon).", "r²SCAN+rVV10 single point on a slab in our DFT code, with a search for lower electronic states, 2 runs (115 to 126 atoms): 171 to 296 s each on 16 vCPUs (AMD EPYC, Intel Xeon).", "optB88-vdW single point on a slab in our DFT code, with a search for lower electronic states, 2 runs (115 to 126 atoms): 71 to 266 s each on 16 vCPUs (AMD EPYC, Intel Xeon).", "RPBE single point on a slab in our DFT code, with a search for lower electronic states, 2 runs (115 to 126 atoms): 43 to 66 s each on 16 vCPUs (AMD EPYC, Intel Xeon).", "searches for saddles and their ends with a learned potential, and not DFT (126 atoms): 35 s on one shared H100.", "rev-vdW-DF2 force constants of an adsorbate by finite differences in our DFT code, 2 runs (126 atoms): 1,074 to 2,054 s each on 16 vCPUs (Intel Xeon)."]}